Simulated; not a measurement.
{"formula": "LaGaGe", "space_group": "Cc", "property": "relaxed structure and formation energy", "method": {"name": "r²SCAN", "program": "dft", "known_error": "On alloys and other crystals with few anions or none in our tests, it missed measured formation enthalpies by 0.05 eV per atom and volumes by 1.5% on average. Its competing phases and elements may have used any of our builds. Put on one zero, their energies agreed within 0.13 meV per atom in nine of ten, but about one magnetic run in fifty ended in another state."}, "notes": ["A learned potential took the relaxation's first steps, and DFT finished it. No distortion of lower symmetry was looked for, except any that an order of spins or orbitals brings, so the crystal may be unstable against one.", "The hull is built from a list of measured and predicted phases of these elements, in the same method. Most of those were relaxed by a learned potential and then loosely by DFT, which in a few left the potential's cell as it was.", "The states at the Fermi level are averaged over about 0.1 eV.", "The formation energy is relative to double hcp La, α-Ga and diamond Ge."], "values": {"formation_energy_eV_per_atom": -0.852, "energy_above_hull_meV_per_atom": 8, "cohesive_energy_eV_per_atom": 4.4, "band_gap_eV": 0.0, "states_at_fermi_level_per_eV_per_atom": 0.2, "unenhanced_sommerfeld_coefficient_mJ_per_K2_per_mol_of_atoms": 0.46, "density_g_per_cm3": 6.65, "volume_Å3_per_atom": 23.41, "magnetic_order": "none", "dimensions_of_bonding": 3, "is_polar": true, "nearest_neighbours_Å": {"Ga–Ge": 2.45, "La–Ga": 3.15}, "neighbours": {"La": "6 Ga at 3.15 to 3.47 Å and 6 Ge at 3.18 to 3.44 Å", "Ga": "3 Ge (1 at 2.45, 1 at 2.52 and 1 at 2.53 Å) and 6 La at 3.15 to 3.47 Å", "Ge": "3 Ga (1 at 2.45, 1 at 2.52 and 1 at 2.53 Å) and 6 La at 3.18 to 3.44 Å"}, "lowest_mixture_of_other_formulas": [{"formula": "La3Ga4Ge2", "space_group": "C2/m", "share_of_atoms": 0.75, "formation_energy_eV_per_atom": -0.855, "structure_is_from": "Alexandria"}, {"formula": "La6Ge11", "space_group": "P2_1/c", "share_of_atoms": 0.236, "formation_energy_eV_per_atom": -0.808, "structure_is_from": "the Materials Project"}, {"formula": "Ge", "share_of_atoms": 0.014}], "energy_above_that_mixture_meV_per_atom": -20}, "structure": {"cell": {"a": 6.216, "b": 6.202, "c": 7.902, "beta": 112.73}, "sites": [["La", "4a", 0, 0.1209, 0], ["Ga", "4a", 0.1037, 0.3998, 0.6653], ["Ge", "4a", 0.3995, 0.1149, 0.831]], "relaxed_in": "r²SCAN", "before_relaxation": {"source": "a calculated one from the Alexandria database", "space_group": "Cc", "cell": {"a": 6.216, "b": 6.201, "c": 7.975, "beta": 112.58}, "sites": [["La", "4a", 0, 0.1196, 0], ["Ga", "4a", 0.1069, 0.4029, 0.6658], ["Ge", "4a", 0.3971, 0.1122, 0.8313]]}}, "notes_on_the_results": {"notes": ["The crystal lies 8 meV per atom above another structure of this formula, one from Alexandria in space group P3m1. That structure has a formation energy of −0.860 eV per atom and 23.8 Å³ per atom, and is listed with 3 atoms in its primitive cell. On its own mesh of k-points, that structure's gap is zero in r²SCAN.", "No lower state came from starting with parallel spins.", "It has no gap, as the valence and conduction bands overlap, by at least 0.44 eV."]}, "run_times": {"relaxation_and_ground_state": ["The learned potential PET-MAD, first guess at the structure, which DFT may not use (6 atoms): 16 s on 4 vCPUs (AMD EPYC).", "r²SCAN single point, 5 runs (6 atoms): from 16 s (243 k-points, light settings) to 50 s (243 k-points, spin-polarised, light settings) on 4 vCPUs (Intel Xeon), summing to 2.8 min.", "r²SCAN relaxation (6 atoms, 144 k-points, 6 steps): 44 s on 4 vCPUs (Intel Xeon).", "r²SCAN relaxation (6 atoms, 300 k-points, 5 steps): 13 s on 16 vCPUs (Intel Xeon).", "r²SCAN single point with band energies, 2 runs (6 atoms, 405 k-points): 18 s (bands at 454 k-points) and 61 s (bands at 1,610 k-points) on 16 vCPUs (Intel Xeon).", "r²SCAN single point with band energies, 2 runs (6 atoms, 405 k-points): 35 s (bands at 74 k-points) and 40 s (bands at 60 k-points) on 4 vCPUs (Intel Xeon).", "Together these used 45 vCPU-minutes."]}}